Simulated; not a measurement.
{"formula": "Na2Fe(HPO3)2", "space_group": "Pnma", "property": "magnetic ordering temperature, exchange couplings and magnons", "method": {"name": "r²SCAN+U (U = 2.5 eV on Fe) fit to collinear orders' energies, with a classical Monte Carlo", "program": "The DFT code and UppASD 6.0.2", "known_error": "On oxides and fluorides with a U it was mostly too low, and came within a quarter of the measured ordering temperature for 7 of 9 in our first test but only 1 of 11 in a second, where it gave 0.1 to 2 times the measured one, and it was far too high for a ferromagnetic iodide."}, "notes": ["These values belong to the calculated collinear order, which may well not be the real one, and another order would have others.", "The couplings are from the energies of collinear orders, with the relaxed crystal held. 15 runs were made, in cells of up to 104 atoms. The k-meshes have 8 to 16 points.", "The model leaves out anisotropy, which can hold a collinear order against a small gain.", "The Curie–Weiss temperature is much rougher than an ordering temperature, and can have the wrong sign where couplings compete.", "A coupling's neighbours are the number of such pairs that an atom of its first site has, on average.", "With the same couplings, quantum spins S would have mean-field and Curie–Weiss temperatures (S + 1)/S times as large as these classical ones.", "With a U the couplings and magnons may still be too strong. Classical spins order too low, which can hide that in the temperature.", "The remaining notes are on the crystal's structure and ground state.", "In our tests on oxides, the gap in r²SCAN with a U missed measured ones by 0.5 eV on average, and was about as often too wide as too narrow.", "r²SCAN+U can choose the wrong magnetic order, or give one to a crystal that really has none."], "caution": "Some of these results are doubtful; see the notes after them.", "structure": {"cell": {"a": 12.046, "b": 5.466, "c": 9.208}, "sites": [["Na", "4c", 0.0953, 0.25, 0.2289], ["Na", "4c", 0.2199, 0.25, 0.8241], ["Fe", "4c", 0.3377, 0.25, 0.1365], ["H", "4c", 0.0775, 0.25, 0.4982], ["H", "4c", 0.4323, 0.25, 0.4902], ["P", "4c", 0.0161, 0.25, 0.6274], ["P", "4c", 0.3159, 0.25, 0.5047], ["O", "4c", 0.2661, 0.25, 0.3526], ["O", "4c", 0.3942, 0.25, 0.9151], ["O", "8d", 0.0517, 0.0211, 0.7113], ["O", "8d", 0.2119, 0.5176, 0.0899]], "relaxed_in": "r²SCAN+U (U = 2.5 eV on Fe)", "starting_structure": "a measured one from the Crystallography Open Database"}, "values": {"neel_temperature_K": null, "mean_field_temperature_K": null, "curie_weiss_temperature_K": -15, "model_keeps_the_order": false, "magnon_bandwidth_meV": null, "mean_spins_with_what_they_induce_μB": {"Fe": 4.0}, "chief_couplings": [{"pair": "Fe–Fe", "distance_Å": 5.39, "neighbours": 2, "spins": "half opposed", "J_meV": -1.12}, {"pair": "Fe–Fe", "distance_Å": 5.47, "neighbours": 2, "spins": "opposed", "J_meV": -0.83}, {"pair": "Fe–Fe", "distance_Å": 5.76, "neighbours": 4, "spins": "half opposed", "J_meV": 0.04}, {"pair": "Fe–Fe", "distance_Å": 6.38, "neighbours": 2, "spins": "opposed", "J_meV": 0.0}, {"pair": "Fe–Fe", "distance_Å": 8.22, "neighbours": 2, "spins": "half opposed", "J_meV": 0.0}, {"pair": "Fe–Fe", "distance_Å": 8.4, "neighbours": 4, "spins": "parallel", "J_meV": 0.0}, {"pair": "Fe–Fe", "distance_Å": 8.94, "neighbours": 2, "spins": "half opposed", "J_meV": 0.0}]}, "ground_state": {"method": "r²SCAN+U", "program": "dft", "energy_above_hull_meV_per_atom": 0, "magnetic_order": "antiferromagnetic"}, "notes_on_the_results": {"notes": ["They are fitted to E = −Σ J e·e over pairs of unit vectors, so a positive J favours parallel spins. There are 7 couplings, out to 8.9 Å, which take in those of longer bonds. The fit misses the energies by 0.00 meV per spin, where those energies span 2.9 meV per spin.", "All of one atom's couplings add up to: Fe +1.67 meV. In such a sum each counts as positive where it favours this order. In the model, parallel spins lie 2.7 meV per spin above this order, with the structure held.", "Cooled in UppASD, the model ends in a spiral or canted state, 0.21 meV per spin below this order. That gain is 20.4% of the cooled state's energy. In that state the Fe–Fe pairs at 5.39 Å that are parallel in this order have a mean cosine of −0.38, and the Fe–Fe pairs at 5.39 Å that are opposed in this order have a mean cosine of −0.38.", "In a classical Monte Carlo (UppASD) the cooled state orders at 1.7 K, against 8.0 K in mean field. Since that state isn't the collinear order that was calculated, neither of its temperatures is given as a value. Many other orders have almost the same energy, and the order in which the simulated sample began may only be frozen in, so the Monte Carlo's figure is an upper bound."]}, "run_times": {"this_property": ["r²SCAN+U single point, 15 runs (spin-polarised): from 14 s (52 atoms, 16 k-points) to 47 s (104 atoms, 8 k-points) on 16 vCPUs (AMD EPYC), summing to 7.7 min.", "UppASD, classical Heisenberg Monte Carlo temperature scan with the model's ground state (8 spins and 72 couplings per cell, supercells of some thousands of spins): 31 s on 16 vCPUs (AMD EPYC).", "Together these used 2.2 vCPU-hours."]}}